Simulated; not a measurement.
{"formula": "Y3MgAg3In2", "space_group": "Amm2", "property": "electric field gradients and quadrupole couplings", "method": {"name": "r²SCAN", "program": "dft", "known_error": "In our tests on 74 crystals, 83 quadrupole couplings of various elements lay typically 10% from the measured ones, and within 25% four times in five, though small ones can be far off."}, "notes": ["The gradients are for atoms at rest. Vzz is the tensor's principal value of largest size. A coupling is the size of eQVzz/h, for the isotope's tabulated quadrupole moment Q (Stone, IAEA, INDC(NDS)-0833, 2021). A site's number counts its element's sites in the structure's order.", "Spin–orbit coupling is left out, which can move the gradients at and beside In. In our tests it moved some heavy elements' by next to nothing, and Bi's in Bi₂Se₃ by over half."], "structure": {"cell": {"a": 4.103, "b": 13.32, "c": 7.667}, "sites": [["Y", "2a", 0, 0, 0], ["Y", "4d", 0, 0.2071, 0.3907], ["Mg", "2b", 0.5, 0, 0.3462], ["Ag", "2a", 0, 0, 0.5871], ["Ag", "4e", 0.5, 0.1636, 0.0958], ["In", "4e", 0.5, 0.1276, 0.7171]], "relaxed_in": "r²SCAN", "starting_structure": "a calculated one from the Open Quantum Materials Database"}, "values": {"sites": {"Y1": {"Vzz_1e21_V_per_m2": -3.0, "asymmetry": 0.78}, "Y2": {"Vzz_1e21_V_per_m2": -2.24, "asymmetry": 0.72}, "Mg": {"Vzz_1e21_V_per_m2": 0.21, "asymmetry": 0.54, "isotope": "25Mg", "quadrupole_coupling_size_MHz": 0.994, "highest_NQR_line_MHz": 0.284}, "Ag1": {"Vzz_1e21_V_per_m2": 1.77, "asymmetry": 0.26}, "Ag2": {"Vzz_1e21_V_per_m2": 5.34, "asymmetry": 0.53}, "In": {"Vzz_1e21_V_per_m2": -7.22, "asymmetry": 0.13, "Vzz_axis": "at 80° to its shortest bond (to Ag)", "isotope": "115In", "quadrupole_coupling_size_MHz": 135, "highest_NQR_line_MHz": 22.4}}}, "ground_state": {"method": "r²SCAN", "program": "dft", "energy_above_hull_meV_per_atom": 7, "magnetic_order": "none"}, "notes_on_the_results": {"notes": ["Among the atoms of In, Vzz lies along 2 different directions.", "By Löwdin's projections, In's p orbital along the axis of Vzz holds 1.04 electrons, and the two across it 0.88 each on average. These counts move charge from anions to cations, so they compare only between sites with like neighbours, and to about 0.03 electron. In our tests an imbalance of under 0.2 electron followed the gradient poorly.", "At Y1, Y2, Mg, Ag1 and Ag2, a coarser mesh of k-points may change the gradient by up to a quarter, or by 0.04 × 10²¹ V/m² where it is small."]}, "run_times": {"this_property": ["r²SCAN single point with electric field gradients, 2 runs (9 atoms): 24 s (960 k-points) and 39 s (1,920 k-points) on 16 vCPUs (AMD EPYC).", "r²SCAN single point (9 atoms, 480 k-points): 37 s on 4 vCPUs (AMD EPYC).", "Together these used 19 vCPU-minutes."]}}